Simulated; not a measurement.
{"formula": "AgAuCr2Se4", "space_group": "P-6m2", "property": "magnetocrystalline anisotropy and orbital moments", "method": {"name": "r²SCAN with spin–orbit coupling, in the projected form, by second variation", "program": "dft", "known_error": "On insulators with first-row d³ or high-spin d⁵ ions in our tests, it missed the measured anisotropy by up to 0.35 meV per magnetic atom. On eight of those in the DFT code, second variation missed by up to 0.13 meV, which was half of that crystal's measured value, and gave the wrong sign for one with a tiny anisotropy. r²SCAN has no unique form for spins that can tilt. On 60 random magnets with small cells, in the DFT code but with older PAW data and coarser k-meshes, the spin–orbit part in its multicollinear form, which we trust less, differed from the projected form's by a median of 21%, and had the other sign for 6. In the projected form, second variation came within 10% of self-consistent runs for 56 of the 58 of those that had both."}, "notes": ["With so heavy an element, second variation can be a third off a self-consistent result.", "The anisotropy is for 0 K, and includes the dipolar energy. We haven't tested the orbital moments against measurements.", "An element's sites are numbered as they come in the structure.", "The remaining notes are on the crystal's structure and ground state.", "With spin–orbit coupling a gap in r²SCAN is usually too narrow, so it needn't be nearer the real one than the gap without.", "r²SCAN can choose the wrong magnetic order, or give one to a crystal that really has none."], "caution": "Some of these results are doubtful; see the notes after them.", "structure": {"cell": {"a": 3.72, "c": 15.119}, "sites": [["Ag", "1a", 0, 0, 0], ["Au", "1d", "1/3", "2/3", 0.5], ["Cr", "2i", "2/3", "1/3", 0.2526], ["Se", "2g", 0, 0, 0.1638], ["Se", "2h", "1/3", "2/3", 0.3403]], "relaxed_in": "r²SCAN", "starting_structure": "a calculated one from the Open Quantum Materials Database"}, "values": {"anisotropy_constant_MJ_per_m3": -0.28, "anisotropy_energy_meV_per_magnetic_atom": -0.16, "easy_plane_at_right_angles_to": "c", "direction_is_clear_of_the_known_error": false, "orbital_moments_μB": {"spins along c": {"Cr": 0.014, "Se1": 0.006, "Se2": 0.007}, "spins along a": {"Cr": -0.01, "Se1": 0.003, "Se2": 0.002}}}, "ground_state": {"method": "r²SCAN", "program": "dft", "energy_above_hull_meV_per_atom": 10, "magnetic_order": "antiferromagnetic"}, "notes_on_the_results": {"notes": ["In the calculated order, spins are parallel out to 7.44 Å, and opposed in all of the Cr–Cr pairs at 7.48 Å and in all at 7.64 Å. The real crystal's pattern can be another.", "Spin–orbit coupling is added to the collinear state by second variation. In r²SCAN the spin moments within atomic spheres are Cr ±2.88, Se1 ±0.08, Se2 ±0.09 μB. Without spin–orbit coupling, and on a rough k-mesh, the gap is about 0.8 eV.", "The spins come out lying in the plane at right angles to c. Along c they cost 0.159 meV per magnetic atom more, so K = −0.281 MJ/m³, to within about 0.002 from the k-points and their smearing. In our tests on insulators semilocal functionals have missed by as much as this K, so which direction is easiest is in some doubt.", "In meV per magnetic atom, the energy along a less that along c is made of −0.079 from spin–orbit coupling in second variation and −0.080 from the dipolar fields between the atoms (without a sample's shape). Half the change in each element's spin–orbit energy is Ag +0.000, Au −0.011, Cr −0.165, Se +0.095. That splits what two elements cause together equally between them, and would add up to the first part if second order were exact.", "Orbital moments are means over a site's atoms, projected on orthogonalised (Löwdin) atomic orbitals, in second variation, and positive where parallel to the atom's spin.", "The dipolar part is summed over the spin density of the run without spin–orbit coupling. It leaves out each atom's field on itself, taking an atom to be all the points that lie nearest to it. With touching spheres as the atoms, it would be −0.078 meV per magnetic atom, in place of −0.080.", "In its projected form, r²SCAN sees the spin density only along the direction that is being tested, so a tilt of the spins away from that direction has no exchange field.", "The finest k-mesh has 784 points, with a smearing of 0.05 eV. The directions are compared by their free energies at that smearing. The PAW data and the cutoff, of 528 eV, are the defaults of the DFT code.", "The remaining notes are on the crystal's structure and ground state.", "Without a U, the gap in r²SCAN of a compound with moments on an open d shell can be several times too narrow."]}, "run_times": {"this_property": ["r²SCAN single point (8 atoms, 98 k-points, spin-polarised): 19 s on 4 vCPUs (Intel Xeon).", "NumPy and SciPy, dipolar sum over the spin density: 4 s on 4 vCPUs (Intel Xeon).", "r²SCAN single point with force-theorem magnetic anisotropy, continued from the converged state, 2 runs (8 atoms, 98 k-points, spin-polarised): 41 s and 1.8 min (784-point k-mesh for the non-self-consistent bands) on 4 vCPUs (Intel Xeon).", "Together these used 11 vCPU-minutes."]}}